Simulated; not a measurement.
{"formula": "Ba2Bi2O5", "space_group": "P2_1/c", "property": "vacancy", "of": {"defect": "Ba vacancy", "charge": 0}, "method": {"name": "r²SCAN supercell, relaxed in a fixed cell", "program": "dft", "known_error": "In 25 pure metals the vacancy's energy was 0.3 eV from the measured one on average and up to 1.1 eV off, and five vacancies other than O's in compounds with a gap were 0.2 to 1.1 eV too low; no alloy or metallic compound was checked, and of magnetic compounds only two oxides, whose O vacancies were 0.3 and 0.9 eV too high."}, "notes": ["Only the neutral defect was calculated, though in a crystal with a gap a charged one may cost less.", "The values leave out spin–orbit coupling.", "The remaining notes are on the crystal's structure and ground state.", "With spin–orbit coupling a gap in r²SCAN is usually too narrow, so it needn't be nearer the real one than the gap without."], "caution": "The crystal's structure or ground state is in some doubt; see the notes after the results.", "structure": {"cell": {"a": 7.415, "b": 7.543, "c": 6.167, "beta": 100.4}, "sites": [["Ba", "4e", 0.3664, 0.0759, 0.2243], ["Bi", "4e", 0.1293, 0.6199, 0.2298], ["O", "2a", 0, 0, 0], ["O", "4e", 0.3089, 0.7313, 0.961], ["O", "4e", 0.3138, 0.0874, 0.7567]], "relaxed_in": "r²SCAN", "starting_structure": "a calculated one from the Materials Project"}, "values": {"formation_energy_with_its_atom_put_in_its_element_eV": null, "element_as": null, "change_of_net_moment_muB": null}, "ground_state": {"method": "r²SCAN", "program": "dft", "energy_above_hull_meV_per_atom": 0, "magnetic_order": "none"}, "notes_on_the_results": {"notes": ["Its energy isn't settled. Of the 48 atoms over 5.0 Å away, it moves 1 by more than the 0.5 Å that is allowed. The largest such move is O's 0.62 Å, so the supercell may be too small for it, or the crystal unstable. In a supercell of 72 atoms that repeats every 11.5 Å, the calculation gave 7.06 eV for the vacancy, against bcc Ba (space group Im-3m). A lone vacancy's energy in this crystal may be very different, so nothing here counts as a value. A learned potential (PET-OMat) gave DFT its first guess. Four further starting structures for DFT had a new bond between two of the vacancy's anions. Those gave no clearly lower form.", "The remaining notes are on the crystal's structure and ground state.", "Learned potentials relaxed some other structures of this formula and put them higher, and DFT didn't calculate them, so one may still be lower.", "Without spin–orbit coupling, a wide gap in r²SCAN of an oxide of Bi is typically within about 10% of the measured edge of absorption."]}, "run_times": {"this_property": ["The learned potential PET-OMat, relaxations of a supercell with a vacancy (71 atoms, 1 defect position): 58 s on 16 vCPUs (AMD EPYC).", "r²SCAN relaxation in a fixed cell, 7 runs (9 k-points): from 71 s (72 atoms, 7 steps) to 2.6 min (71 atoms, 15 steps) on 16 vCPUs (AMD EPYC), summing to 12 min.", "r²SCAN single point, 14 runs (71 atoms): from 35 s (9 k-points) to 2.2 min (9 k-points, spin-polarised) on 16 vCPUs, summing to 16 min.", "r²SCAN single point, 2 runs (18 atoms): 17 s (36 k-points) and 23 s (64 k-points) on 4 vCPUs (AMD EPYC).", "Together these used 7.9 vCPU-hours.", "Its runs, timed or not, include those on the perfect crystal, but not any shared ones behind its element's energy."]}}